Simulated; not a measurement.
{"fragment": "TiI", "formula": "TiI", "covered_by": "Al*, 24 in the cell, or 17.5 a nm²", "face": "γ-TiAl(110)", "about": "Part of a network of reactions for the thermal atomic layer deposition of TiAl on itself. The slab was cut from the crystal at rev-vdW-DF2's lattice (a = 2.808, c = 4.064 Å), and is 8.4 Å thick, with its lowest 57% of atoms held and Al outermost. Its indices are those of the usual four-atom cell, whose a is √2 times that one. In rev-vdW-DF2 it had the lowest surface energy, by only 1 to 3%, of 8 endings of 5 low-index faces that aren't polar, each in its smallest cell, at chemical potentials midway between those of the film's equilibria with its two neighbouring solids. In rev-vdW-DF2's tests of this slab with Cl, CO and an adatom, a finer k-mesh than the energies' moved an energy of adsorption by up to 0.02 eV (1.3%), a wider cell (where the site was the same) by 0.02 eV (1.4%), and more held layers by 0.09 eV (6.0%), where the percentages are of those energies' mean size. The film is taken to be this form of the crystal, though it may grow in another, or be amorphous. The clean slab has no moment in rev-vdW-DF2, but r²SCAN+rVV10 has a magnetic state that is 5 meV an atom lower, which isn't used.", "method": "Plane-wave PAW DFT in our DFT code. rev-vdW-DF2 made the structures and vibrations, from starts that learned potentials proposed, and r²SCAN+rVV10, optB88-vdW and RPBE are single points on those structures. optB88-vdW is close kin to rev-vdW-DF2, so their agreement shows little. RPBE has no dispersion, so it binds large fragments too weakly, to the slab and to each other. A star marks what is adsorbed. Energies are electronic, with no zero-point energy unless they say so. PET-MAD ran with D3 dispersion. The slab is Al48Ti36, with its lowest 48 atoms held, in a cell of 1.37 nm² by 27.5 Å, with a dipole correction. Its k-mesh is 2×2 shifted for structures and 3×3 for energies, which are extrapolated from a Gaussian smearing of 0.2 eV. Each energy had a search for lower electronic states. rev-vdW-DF2's also tested for a magnet, and the other methods have spin only where it found one. In a bond or a structure the slab's atoms are marked (s) and the layer's (l), and z is from the slab's highest atom under the layer alone. Atoms count as bonded within 1.22 times the sum of their covalent radii plus 0.1 Å, and hollows of different stacking aren't told apart. Wavenumbers are with the slab held still, so by the reduced mass the stretch of a bond to one of its atoms is too low, by up to about half where that atom is much the lighter. The layer is held still too, so the stretch of a heavy atom's bond to one of its light atoms can be several times too low. The layer serves as the surface. Its atoms stay near their places in the lowest arrangement found in which all touch the slab, and none of the slab's moves by over about 1.8 Å. Each energy is taken against that layer alone. Whatever the equation names is added to the whole layer. Whether such a layer would form, or last at a process's temperature, isn't tested here.", "the_layer_alone_in_rev-vdW-DF2": {"copies_by_their_bonds": {"Al to 4 Al and 1 Ti": 12, "Al to 1 Al": 12}, "contacts_of_bonding_length_between_copies": {"Al–Al": 72}}, "known_errors": ["Against 9 binding energies of H, O and small molecules on Ru, Rh and Ir, derived from measurements, the mean absolute error was 0.33 eV (29% of the mean size) in rev-vdW-DF2, 0.49 (43%) in r²SCAN+rVV10, 0.33 (29%) in optB88-vdW and 0.29 (25%) in RPBE. In rev-vdW-DF2, all of them were too strong. RPBE's error is mostly that of NH₃ and two alkanes, which it binds too weakly or not at all. In rev-vdW-DF2, 7 differences between them of over 0.2 eV (0.61 on average) were 25% off, and 100% had the right sign. So rev-vdW-DF2 missed our pass mark (0.2 eV and 25%, with differences under 50% off and 85% right in sign). Trends between faces are barely tested. No measured case had a halogen, a precursor or a large ligand, or was on Mo or a compound.", "In all 26 whole reactions that were checked against tabulated enthalpies (of metal halides, carbonyls and RuO₄), all four methods put the way from the gaseous precursor to the film too far uphill, by a mean 1.6 to 1.9 eV a molecule (47% to 57% of the mean size). Their spread doesn't show this error, and how it's shared among the steps is unknown.", "That check is of clean faces. Among spectators only two values were checked, water's binding among O on Ru and CO's barrier to burning among O on Rh (with 0.44 of a layer, against the measured 0.5), and the mean absolute error was 0.18 eV (20% of the mean size) in rev-vdW-DF2, 0.33 (37%) in r²SCAN+rVV10, 0.18 (21%) in optB88-vdW and 0.27 (30%) in RPBE. These are too few for a pass.", "A lower arrangement may exist. A fragment that is no step's reactant has seldom had such a start.", "Of 161 random states and tops on covered faces, a search twice as long from another seed found one lower by over 0.1 eV for 29 (18%), by 1.12 eV at most, and only a higher one for 25. It found one for 1 of the 2 that had none.", "In 14 random cases with no spin in the narrower cells, VASP's r²SCAN+rVV10 gave the saddles' heights over their two ends within 0.008 eV of this program's on average (1.0% of their mean size), and 0.04 eV at worst."], "search": "The learned potential PET-MAD relaxed 40 starts, and then 16 changes to the lowest. Another learned potential relaxed the lowest again, with more starts. DFT relaxed 2 of the proposed structures.", "reaction": "Ti(solid) + HI(g) → TiI* + 0.5 H2(g)", "its_energy_eV": {"covered": {"rev-vdW-DF2": -1.6, "r²SCAN+rVV10": -1.81, "optB88-vdW": -1.69, "RPBE": -1.45, "range": "0.36 eV, 22% of their mean size (0.21 eV without RPBE)", "signs": "agree"}, "clean": {"rev-vdW-DF2": -1.72, "r²SCAN+rVV10": -1.84, "optB88-vdW": -1.8, "RPBE": -1.56}}, "rise_from_the_clean_face_eV": {"rev-vdW-DF2": 0.12, "r²SCAN+rVV10": 0.02, "optB88-vdW": 0.11, "RPBE": 0.12, "range": "0.10 eV, of values near zero (0.10 eV without RPBE)", "signs": "too near zero to tell"}, "in_rev-vdW-DF2": {"bonded": "Ti to 5 Al", "bonded_on_the_clean_face": "Ti to 4 Al and 1 Ti; I to 1 Al", "bonds_to_the_slab_Å": {"Ti1–Al(l)": [2.69, 2.72, 2.73, 2.73, 2.73]}, "own_bonds_Å": {"Ti1–I2": 2.58}, "bader_charge_e": 0.39, "bader_charges_e": {"Ti1": 0.9, "I2": -0.52}, "work_function_eV": {"the_layer_alone": 4.44, "with_it": 4.77}, "wavenumbers_cm-1": "11 15 86 143 199 311", "structure_Å": "Ti1 0.00 0.00 3.98; I2 0.00 0.00 6.55; Al(l) 0.00 -0.01 1.28; Al(l) -2.03 1.44 2.88; Al(l) 2.03 1.46 2.89; Al(l) 2.03 -1.45 2.88; Al(l) -2.03 -1.47 2.89"}, "notes_on_the_results": {"doubts": ["TiI* on the clean face has a moment, but r²SCAN+rVV10 would make the whole slab a magnet. So that method ran without spin, and its energy includes rev-vdW-DF2's change with spin, of -0.04 eV."]}, "run_times": ["a search for a fragment's layers with the learned potential PET-MAD (114 atoms): 3,559 s on 16 vCPUs (AMD EPYC).", "anneals by molecular dynamics, and relaxations with a learned potential, and not DFT (108 atoms): 106 s on one shared H100.", "relaxations with a learned potential, and not DFT, 2 runs (108 to 110 atoms): 1 to 8 s each on one shared H100.", "rev-vdW-DF2 relaxation of a slab in our DFT code, 3 runs (108 to 110 atoms): 40 to 280 s each on 16 vCPUs (AMD EPYC).", "rev-vdW-DF2 single point on a slab in our DFT code, with a search for lower electronic states, 4 runs (108 to 110 atoms): 56 to 735 s each on 16 vCPUs (Intel Xeon).", "a search for a fragment's poses with the learned potential PET-MAD (110 atoms): 253 s on 16 vCPUs (AMD EPYC).", "r²SCAN+rVV10 single point on a slab in our DFT code, with a search for lower electronic states, 2 runs (108 to 110 atoms): 217 to 524 s each on 16 vCPUs (AMD EPYC, Intel Xeon).", "optB88-vdW single point on a slab in our DFT code, with a search for lower electronic states, 2 runs (108 to 110 atoms): 52 to 62 s each on 16 vCPUs (AMD EPYC).", "RPBE single point on a slab in our DFT code, with a search for lower electronic states, 2 runs (108 to 110 atoms): 77 to 82 s each on 16 vCPUs (Intel Xeon).", "rev-vdW-DF2 force constants of an adsorbate by finite differences in our DFT code (110 atoms): 416 s on 16 vCPUs (Intel Xeon)."]}